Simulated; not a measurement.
{"formula": "TiRuAl2", "space_group": "F-43m", "property": "effective masses", "method": {"name": "r²SCAN without spin–orbit coupling or phonons, as the bare bands' conductivity masses, averaged over each edge's carriers at 300 K", "program": "The DFT code and BoltzTraP2 26.3.1", "known_error": "We have no test on the edges of a gap that may lie between d levels, whose masses depend strongly on the functional."}, "notes": ["The distance to the next band is the least at one k-point, among the states within 0.1 eV of the edge.", "Spin–orbit coupling splits a degenerate valence top, and in our tests on nine cubic crystals made the holes' density-of-states mass 1.8 times lighter.", "The remaining notes are on the crystal's structure and ground state.", "In an intermetallic compound, boride, carbide or silicide of a transition metal, the gap in r²SCAN can be too wide as well as too narrow."], "values": {"electron_mass_mₑ": 0.5, "electron_density_of_states_mass_mₑ": 1.4, "effective_density_of_conduction_states_at_300_K_per_cm3": 4.3e+19, "conduction_bottom_at": "L", "distance_to_the_next_conduction_band_eV": 0.69, "hole_mass_mₑ": 0.71, "hole_density_of_states_mass_mₑ": 2.9, "effective_density_of_valence_states_at_300_K_per_cm3": 1.2e+20, "valence_top_at": "L", "distance_to_the_next_valence_band_eV": 0.0}, "structure": {"cell": {"a": 6.117}, "sites": [["Ti", "4a", 0, 0, 0], ["Ru", "4c", 0.25, 0.25, 0.25], ["Al", "4b", 0.5, 0.5, 0.5], ["Al", "4d", 0.75, 0.75, 0.75]], "relaxed_in": "r²SCAN", "starting_structure": "a calculated one from the Open Quantum Materials Database"}, "ground_state": {"method": "r²SCAN", "program": "dft", "energy_above_hull_meV_per_atom": 67, "magnetic_order": "none"}, "notes_on_the_results": {"notes": ["Two bands meet at the valence top, to within 5 meV."]}, "run_times": {"this_property": ["r²SCAN single point with band energies, 6 runs (4 atoms, 7×7×7 k-mesh): from 2 s (bands at 45 k-points) to 8 s (bands at 320 k-points) on 4 vCPUs (AMD EPYC), summing to 30 s.", "BoltzTraP2, band interpolation and Boltzmann transport (4 atoms, 4 bands, 491 irreducible k-points): 45 s on 4 vCPUs (AMD EPYC).", "Together these used 5.0 vCPU-minutes."]}}